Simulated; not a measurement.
{"formula": "C6H18CaN2O7", "space_group": "C2/c", "property": "effective masses", "method": {"name": "r²SCAN+rVV10 without spin–orbit coupling or phonons, as the bare bands' conductivity masses, averaged over each edge's carriers at 300 K", "program": "The DFT code and BoltzTraP2 26.3.1"}, "notes": ["A carrier's mass is the harmonic mean over directions.", "The distance to the next band is the least at one k-point, among the states within 0.1 eV of the edge.", "Values are capped at 50 mₑ. A heavier mass is only rough, and the interpolation's noise can make it far too light.", "Coordinates of k are in the reciprocal axes of the conventional cell.", "The remaining notes are on the crystal's structure and ground state.", "In a crystal of molecules, the gap in r²SCAN+rVV10 was typically 35 to 45% narrower than by G₀W₀ in our tests."], "structure": {"cell": {"a": 13.879, "b": 6.384, "c": 13.573, "beta": 109.44}, "sites": [["Ca", "4e", 0, 0.2358, 0.25], ["C", "8f", 0.102, 0.0399, 0.605], ["C", "8f", 0.1367, 0.1765, 0.0825], ["C", "8f", 0.2472, 0.21, 0.1524], ["O", "4e", 0, 0.6015, 0.25], ["O", "8f", 0.0429, 0.0523, 0.6574], ["O", "8f", 0.1364, 0.1987, 0.5712], ["O", "8f", 0.1593, 0.2072, 0.3833], ["N", "8f", 0.0708, 0.3376, 0.1037], ["H", "8f", 0.0029, 0.3389, 0.0438], ["H", "8f", 0.0221, 0.3002, 0.7062], ["H", "8f", 0.1025, 0.4819, 0.1044], ["H", "8f", 0.1333, 0.1766, 0.0004], ["H", "8f", 0.1546, 0.1896, 0.4537], ["H", "8f", 0.2296, 0.2492, 0.3936], ["H", "8f", 0.202, 0.4045, 0.864], ["H", "8f", 0.2265, 0.1343, 0.8602], ["H", "8f", 0.2541, 0.1961, 0.2347]], "relaxed_in": "r²SCAN+rVV10", "starting_structure": "a measured one from the Crystallography Open Database"}, "values": {"electron_mass_mₑ": 5.4, "electron_masses_by_direction_mₑ": {"along a": 2.2, "along b": 14, "normal to the ab plane": 24}, "electron_density_of_states_mass_mₑ": 11, "effective_density_of_conduction_states_at_300_K_per_cm3": 8.6e+20, "conduction_bottom_at": "zone-boundary point k = (0.5, 0.5, 0)", "distance_to_the_next_conduction_band_eV": 0.0, "hole_mass_mₑ": 3.9, "hole_masses_by_direction_mₑ": {"along b": 1.4, "at 13° from [10−1]": 14, "at 12° from [101]": "over 50"}, "hole_density_of_states_mass_mₑ": 7.5, "effective_density_of_valence_states_at_300_K_per_cm3": 5.1e+20, "valence_top_at": "near k = (0, 0.52, 0)", "distance_to_the_next_valence_band_eV": 0.0}, "ground_state": {"method": "r²SCAN+rVV10", "program": "dft", "energy_above_hull_meV_per_atom": 62, "magnetic_order": "none"}, "notes_on_the_results": {"notes": ["The valence band comes within 0.02 eV of its top at the zone-boundary point k = (0.5, 0.5, 0) too.", "Holes, whose edge lies at a point near k = (0, 0.52, 0): 1.43 mₑ along b, 14.5 at 13° from [10−1] and 110 at 12° from [101], with a harmonic mean of 3.85. Their band comes within 0.02 eV of that edge at the zone-boundary point k = (0.5, 0.5, 0), where the gap counts as direct. Their density-of-states mass, with all bands and valleys, is 7.45 mₑ. At the edge's own wavevector, the next band lies 0.07 eV lower. Among the states within 0.1 eV of the edge, that vertical distance falls to zero."], "on_the_method": {"known_error": "We have no test on crystals of molecules or on bands as narrow as its electrons' and holes', whose masses depend strongly on the functional, and whose real carriers often hop as small polarons."}}, "run_times": {"this_property": ["r²SCAN+rVV10 single point with band energies, 7 runs (68 atoms, 25 k-points): from 5 s (bands at 1 k-point) to 48 s (bands at 320 k-points) on 16 vCPUs, summing to 3.1 min.", "BoltzTraP2, band interpolation and Boltzmann transport (68 atoms, 6 bands, 575 irreducible k-points): 20 s on 4 vCPUs (AMD EPYC).", "Together these used 51 vCPU-minutes."]}}